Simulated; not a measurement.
{"formula": "K3LiSi4", "space_group": "Pnma", "property": "relaxed structure and formation energy", "method": {"name": "r²SCAN", "program": "dft", "known_error": "On alloys and other crystals with few anions or none in our tests, it missed measured formation enthalpies by 0.05 eV per atom and volumes by 1.5% on average. Its competing phases and elements may have used one too. Put on one zero, their energies agreed within 0.13 meV per atom in nine of ten, but about one magnetic run in fifty ended in another state."}, "notes": ["A learned potential took the relaxation's first steps, and DFT finished it. No distortion of lower symmetry was looked for, except any that an order of spins or orbitals brings, so the crystal may be unstable against one.", "The hull is built from a list of measured and predicted phases of these elements, in the same method. Most of those were relaxed by a learned potential and then loosely by DFT, which in a few left the potential's cell as it was.", "A label such as K1 counts that element's sites, in the structure's order.", "The formation energy is relative to bcc K, bcc Li and diamond Si.", "Our list of phases has no other structure of this formula, so none was compared.", "The gap in r²SCAN is typically 20 to 30% too narrow, by our tests."], "structure": {"cell": {"a": 7.636, "b": 9.715, "c": 12.281}, "sites": [["K", "4c", 0.1529, 0.25, 0.4006], ["K", "8d", 0.1559, 0.054, 0.6933], ["Li", "4a", 0, 0, 0], ["Si", "4c", 0.0124, 0.25, 0.916], ["Si", "4c", 0.1387, 0.25, 0.0982], ["Si", "8d", 0.2162, 0.6285, 0.4507]], "relaxed_in": "r²SCAN", "before_relaxation": {"source": "a calculated one from the Materials Project", "space_group": "Pnma", "cell": {"a": 7.674, "b": 9.79, "c": 12.295}, "sites": [["K", "4c", 0.1553, 0.25, 0.3989], ["K", "8d", 0.154, 0.0548, 0.6935], ["Li", "4a", 0, 0, 0], ["Si", "4c", 0.0115, 0.25, 0.9173], ["Si", "4c", 0.1388, 0.25, 0.1007], ["Si", "8d", 0.2155, 0.6285, 0.452]]}}, "values": {"formation_energy_eV_per_atom": -0.175, "energy_above_hull_meV_per_atom": 4, "cohesive_energy_eV_per_atom": 3.02, "band_gap_eV": 1.94, "gap_is_direct": true, "least_direct_gap_eV": 1.94, "density_g_per_cm3": 1.72, "volume_Å3_per_atom": 28.47, "magnetic_order": "none", "dimensions_of_bonding": 3, "is_polar": false, "nearest_neighbours_Å": {"Si–Si": 2.36, "Li–Si": 2.57, "K–Si": 3.39}, "neighbours": {"K1": "8 Si at 3.55 to 3.93 Å, 2 Li at 3.80 Å and 6 K (2 at 3.95, 2 at 4.07 and 2 at 4.16 Å)", "K2": "6 Si at 3.39 to 3.58 Å, 2 Li at 3.58 and 3.98 Å and 6 K at 3.81 to 4.16 Å", "Li": "6 Si (2 at 2.57, 2 at 2.64 and 2 at 2.91 Å) and 4 K (2 at 3.58 and 2 at 3.80 Å)", "Si1": "3 Si (2 at 2.42 and 1 at 2.44 Å), 2 Li at 2.64 Å and 5 K (2 at 3.51, 1 at 3.55 and 2 at 3.58 Å)", "Si2": "3 Si (2 at 2.43 and 1 at 2.44 Å), 2 Li at 2.91 Å and 5 K at 3.54 to 3.93 Å [2 more K at 4.51 Å]", "Si3": "3 Si (1 at 2.36, 1 at 2.42 and 1 at 2.43 Å), 1 Li at 2.57 Å and 5 K at 3.39 to 3.76 Å"}, "lowest_mixture_of_other_formulas": [{"formula": "K7LiSi8", "space_group": "Pa-3", "share_of_atoms": 0.857, "formation_energy_eV_per_atom": -0.174, "structure_is_from": "the Materials Project"}, {"formula": "LiSi", "space_group": "I4_1/a", "share_of_atoms": 0.143, "formation_energy_eV_per_atom": -0.207, "structure_is_from": "the Materials Project"}], "energy_above_that_mixture_meV_per_atom": 4}, "notes_on_the_results": {"notes": ["The relaxed crystal is itself among the listed phases, one from the Materials Project, and the Materials Project or the COD lists a sample in its space group.", "No moments survive from a start with parallel spins.", "The band gap is direct, at Γ."]}, "run_times": {"relaxation_and_ground_state": ["The learned potential PET-MAD, first guess at the structure, which DFT may not use (32 atoms): 12 s on 4 vCPUs (AMD EPYC).", "r²SCAN single point, 2 runs (32 atoms): 11 s (12 k-points, spin-polarised) and 13 s (54 k-points) on 16 vCPUs (AMD EPYC).", "r²SCAN relaxation (32 atoms, 12 k-points, 4 steps): 10 s on 16 vCPUs (AMD EPYC).", "r²SCAN single point with band energies, 3 runs (32 atoms, 12 k-points): from 15 s (bands at 28 k-points) to 24 s (bands at 48 k-points) on 16 vCPUs (AMD EPYC), summing to 55 s.", "Together these used 25 vCPU-minutes."]}}